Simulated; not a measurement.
{"formula": "Rb2HfI4Br2", "space_group": "I4/mmm", "property": "Bader charges", "method": {"name": "r²SCAN+rVV10, with Bader's analysis of the density", "program": "our DFT code", "known_error": "In our tests on over 100 crystals, our DFT code's and VASP's mean charges of an element differed by 0.01 e in the median, and by about 0.3 e at most, in perchlorates, where our DFT code's match a calculation with all the electrons."}, "notes": ["A Bader charge is not an oxidation state: in a salt it's usually smaller, and in an alloy it also counts how the atoms share the space.", "Our own script averages the atoms' charges, and gives any maximum of the density on a bond between two like atoms of a non-metal or metalloid to those atoms.", "The values leave out spin–orbit coupling.", "The remaining notes are on the crystal's structure and ground state.", "The gap of a halide in r²SCAN+rVV10 is typically 25 to 35% too narrow, by our tests.", "With spin–orbit coupling a gap in r²SCAN+rVV10 is usually too narrow, so it needn't be nearer the real one than the gap without."], "values": {"mean_charges_e": {"Rb": 0.86, "Hf": 2.18, "I": -0.64, "Br": -0.67}, "mean_basin_volumes_Å3": {"Rb": 30.8, "Hf": 13.3, "I": 49.1, "Br": 39.2}}, "structure": {"cell": {"a": 8.149, "c": 10.539}, "sites": [["Rb", "4d", 0, 0.5, 0.25], ["Hf", "2a", 0, 0, 0], ["I", "8h", 0.2479, 0.2479, 0], ["Br", "4e", 0, 0, 0.2443]], "relaxed_in": "r²SCAN+rVV10", "starting_structure": "a calculated one, made by putting other elements into a structure from the Materials Project or the Crystallography Open Database and relaxing it with the learned potential PET-OMat"}, "ground_state": {"method": "r²SCAN+rVV10", "program": "our DFT code", "energy_above_hull_meV_per_atom": 8, "magnetic_order": "none"}, "notes_on_the_results": {"notes": ["The remaining notes are on the crystal's structure and ground state.", "The crystal's relaxation began in space group I4/m with 9 atoms in the primitive cell, and ended within 0.03 Å of the higher symmetry of space group I4/mmm."]}, "run_times": {"this_property": ["Our DFT code, r²SCAN+rVV10 single point with Bader charges (9 atoms, 5×5×5 k-mesh): 25 s on 4 vCPUs (Intel Xeon)."]}}